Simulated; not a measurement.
{"formula": "InAsO4·H2O", "space_group": "P-1", "property": "elastic stiffness", "method": {"name": "r²SCAN, from the stresses under strains of about 1% with the atoms relaxed, at 0 K", "program": "dft", "known_error": "In our tests of r²SCAN on semiconductors and insulators without moments, the bulk modulus was typically 6% from the measured one (167 crystals), and the shear modulus 4%, mostly too high (57)."}, "notes": ["The constants are the independent ones, in Voigt's notation, with x along a and y in the plane of a and b.", "The first three moduli are a polycrystal's, as Hill's means of Reuss's and Voigt's bounds, and they give the sound speeds and the Debye temperature. The hydrostatic bulk modulus is a single crystal's, in the limit of zero pressure. The minimum conductivity is Cahill's estimate of what vibrations alone would carry in the same solid fully disordered, at high temperature, and isn't the crystal's.", "An elastically stable crystal can still have unstable vibrations.", "The remaining notes are on the crystal's structure and ground state.", "The gap in r²SCAN is typically 20 to 30% too narrow, by our tests."], "structure": {"cell": {"a": 5.522, "b": 5.707, "c": 6.715, "alpha": 98.67, "beta": 94.57, "gamma": 107.32}, "sites": [["In", "2i", 0.1328, 0.2271, 0.219], ["H", "2i", 0.3927, 0.8622, 0.2608], ["H", "2i", 0.428, 0.8834, 0.7905], ["As", "2i", 0.2367, 0.3795, 0.7432], ["O", "2i", 0.0557, 0.262, 0.5194], ["O", "2i", 0.1453, 0.1522, 0.889], ["O", "2i", 0.1831, 0.6417, 0.8548], ["O", "2i", 0.4177, 0.0416, 0.2703], ["O", "2i", 0.4459, 0.5661, 0.2607]], "relaxed_in": "r²SCAN", "starting_structure": "a measured one from the Crystallography Open Database"}, "values": {"bulk_modulus_GPa": 51.6, "shear_modulus_GPa": 36.9, "young_modulus_GPa": 89.5, "poisson_ratio": 0.21, "elastically_stable": true, "elastic_constants_GPa": {"C11": 93.9, "C12": 34.3, "C13": -2.1, "C22": 155, "C23": 25.7, "C33": 128, "C44": 25.7, "C55": 23.0, "C66": 46.9, "C14": -1.8, "C15": -2.7, "C16": -7.0, "C24": 4.1, "C25": -1.7, "C26": 5.9, "C34": -9.7, "C35": -2.4, "C36": -5.1, "C45": -0.3, "C46": -0.4, "C56": -1.5}, "density_g_per_cm3": 4.56, "hydrostatic_bulk_modulus_GPa": 48.4, "bulk_modulus_bounds_GPa": [48.4, 54.7], "shear_modulus_bounds_GPa": [33.5, 40.4], "universal_anisotropy_index": 1.2, "bulk_over_shear_modulus": 1.4, "young_moduli_along_x_y_z_GPa": [83.3, 133, 117], "linear_compressibilities_along_x_y_z_per_TPa": [10.1, 2.79, 7.78], "longitudinal_sound_speed_km_per_s": 4.7, "transverse_sound_speed_km_per_s": 2.85, "mean_sound_speed_km_per_s": 3.15, "debye_temperature_K": 421, "minimum_lattice_thermal_conductivity_W_per_m_K": 1.2}, "measured": ["Measured on InAsO4(H2O) (triclinic): density 4.598 g/cm³ (calculated from X-ray cell)."], "ground_state": {"method": "r²SCAN", "program": "dft", "energy_above_hull_meV_per_atom": 0, "magnetic_order": "none"}, "run_times": {"this_property": ["r²SCAN relaxation in a fixed cell for the elastic constants, 13 runs (18 atoms, 112 k-points): from 13 s (2 steps) to 30 s (6 steps) on 16 vCPUs (AMD EPYC), summing to 5.0 min."]}}